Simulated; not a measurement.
{"formula": "ZnSiN2", "space_group": "Pna2_1", "property": "core-level binding energy in X-ray photoemission", "of": {"line": "Zn 2p3/2"}, "method": {"name": "HSE06 without the valence electrons' spin–orbit coupling, with a core electron taken out of one atom in a supercell of 64 atoms, and the valence electrons relaxed (ΔSCF)", "program": "dft", "known_error": "In our tests without moments, this calculation in HSE06 put 15 measured lines of elements past Ti too low by 0.4 to 2.8 eV, so only differences between one element's crystals should be set against measurements."}, "notes": ["The hole leaves the supercell charged. The DFT code adds 0.50 eV for its periodic images, with the electrons' permittivity of 4.7 to 4.9 that it gives in r²SCAN.", "Counted from the valence band's top, an energy tells as much of that top as of the atom's charge, and a spectrum that is counted from the Fermi level would lie higher.", "The energies are the calculation's own, with no measured line to set their scale. In the supercell, the DFT code's search for a lower state of the electrons was off. Satellites, vibrations and surfaces are left out.", "The remaining notes are on the crystal's structure and ground state.", "The gap in r²SCAN is typically 20 to 30% too narrow, by our tests."], "structure": {"cell": {"a": 5.235, "b": 6.254, "c": 5.022}, "sites": [["Zn", "4a", 0.0836, 0.1245, 0], ["Si", "4a", 0.0727, 0.6251, 0.001], ["N", "4a", 0.0555, 0.5988, 0.3469], ["N", "4a", 0.1077, 0.1519, 0.4055]], "relaxed_in": "r²SCAN", "starting_structure": "a calculated one from the Materials Project"}, "values": {"binding_energy_from_the_valence_band_top_eV": 1016.82, "counted_from": "the valence band's top"}, "ground_state": {"method": "r²SCAN", "program": "dft", "energy_above_hull_meV_per_atom": 0, "magnetic_order": "none"}, "notes_on_the_results": {"notes": ["The same calculation in plain r²SCAN gives 1022.77 eV. Part of that difference is the core's own, and alike in all of the element's crystals."]}, "run_times": {"this_property": ["HSE06 single point (16 atoms, 32 k-points): 18 s on 16 vCPUs (AMD EPYC).", "r²SCAN DFPT permittivity and Born charges with their ground state (16 atoms, 72 k-points, further k-points of its own for the field's response): 11 s on 16 vCPUs (AMD EPYC).", "pydefect, image-charge correction: 1 s on 4 vCPUs (AMD EPYC).", "HSE06 ΔSCF core-level binding energy from a ground state and a spin-polarised core-hole run (64 atoms, 8 k-points): 23 min on 16 vCPUs (AMD EPYC).", "r²SCAN single point (16 atoms, 32 k-points): 8 s on 4 vCPUs (AMD EPYC).", "r²SCAN ΔSCF core-level binding energy from a ground state and a spin-polarised core-hole run (64 atoms, 8 k-points): 38 s on 16 vCPUs (AMD EPYC).", "Together these used 6.3 vCPU-hours."]}}